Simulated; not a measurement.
{"formula": "ZnMnSe2", "space_group": "R3m", "property": "relaxed structure and formation energy", "method": {"name": "r²SCAN", "program": "dft", "known_error": "On compounds other than oxides and halides in our tests, it missed measured formation enthalpies by 0.06 eV per atom and volumes by 1.6% on average. Its competing phases and elements may have used any of our builds. Put on one zero, their energies agreed within 0.13 meV per atom in nine of ten, but about one magnetic run in fifty ended in another state."}, "notes": ["A learned potential took the relaxation's first steps, and DFT finished it. No distortion of lower symmetry was looked for, except any that an order of spins or orbitals brings, so the crystal may be unstable against one.", "The hull is built from a list of measured and predicted phases of these elements, in the same method. Most of those were relaxed by a learned potential and then loosely by DFT, which in a few left the potential's cell as it was.", "In our tests the cohesive energies of 22 transition metals missed by 0.4 eV per atom on average, and a compound carries its elements' errors in proportion.", "A label such as Se1 counts that element's sites, in the structure's order.", "The formation energy is relative to hcp Zn, antiferromagnetic δ-Mn (lower in r²SCAN than its usual form) and trigonal Se.", "The relaxed crystal is itself among the listed phases, one from the Materials Project.", "Its gap is called direct or indirect in the zone of the magnetic cell, which is 4 times as large as the crystal's primitive cell and folds its bands.", "r²SCAN can choose the wrong magnetic order, or give one to a crystal that really has none."], "caution": "Some of these results are doubtful; see the notes after them.", "structure": {"cell": {"a": 4.052, "c": 20.132}, "sites": [["Zn", "3a", 0, 0, 0], ["Mn", "3a", 0, 0, 0.4994], ["Se", "3a", 0, 0, 0.3732], ["Se", "3a", 0, 0, 0.8779]], "relaxed_in": "r²SCAN", "before_relaxation": {"source": "a calculated one from the Materials Project", "space_group": "R3m", "cell": {"a": 4.087, "c": 20.083}, "sites": [["Zn", "3a", 0, 0, 0], ["Mn", "3a", 0, 0, 0.4993], ["Se", "3a", 0, 0, 0.3727], ["Se", "3a", 0, 0, 0.8778]]}}, "values": {"formation_energy_eV_per_atom": -0.882, "energy_above_hull_meV_per_atom": 14, "cohesive_energy_eV_per_atom": 3.32, "band_gap_eV": 1.73, "gap_is_direct": false, "least_direct_gap_eV": 1.77, "density_g_per_cm3": 4.84, "volume_Å3_per_atom": 23.86, "magnetic_order": "antiferromagnetic", "kind_of_order_is_decided_in_this_method": true, "net_moment_μB_per_formula_unit": 0.0, "dimensions_of_bonding": 3, "is_polar": true, "nearest_neighbours_Å": {"Zn–Se": 2.46, "Mn–Se": 2.51}, "neighbours": {"Zn": "4 Se (1 at 2.46 and 3 at 2.47 Å) [ZnSe₄ tetrahedron]", "Mn": "4 Se (3 at 2.51 and 1 at 2.54 Å) [MnSe₄ tetrahedron]", "Se1": "3 Zn at 2.47 Å and 1 Mn at 2.54 Å", "Se2": "1 Zn at 2.46 Å and 3 Mn at 2.51 Å"}, "lowest_mixture_of_other_formulas": [{"formula": "MnSe", "space_group": "F-43m", "share_of_atoms": 0.5, "formation_energy_eV_per_atom": -0.94, "structure_is_from": "the Materials Project"}, {"formula": "ZnSe", "space_group": "F-43m", "share_of_atoms": 0.5, "formation_energy_eV_per_atom": -0.851, "structure_is_from": "the Materials Project"}], "energy_above_that_mixture_meV_per_atom": 14}, "measured": ["Measured on Zn0.5Mn0.5Se (alloy, wurtzite, P63mc): density 4.7869 g/cm³ (X-ray density, X-ray diffraction)."], "notes_on_the_results": {"notes": ["Through its 4 Se, Zn shares corners with 6 Zn (Zn–Se–Zn 110°) and 6 Mn. Through its 4 Se, Mn shares corners with 6 Zn and 6 Mn (Mn–Se–Mn 108°).", "The MnSe in the mixture lies 40 meV per atom below its usual form, which is in space group Fm-3m (COD 1541251).", "Another structure of this formula, one from the Materials Project in space group P3m1, lies 1 meV per atom above the crystal, which counts as a tie, and has nearly the same volume.", "A non-collinear magnetic order, of which none was calculated, is likely to be lower.", "In its magnetic order, a distortion shifts atoms by up to 0.02 Å, which is averaged out in the structure that is given.", "Without a U, the gap in r²SCAN of a compound with moments on an open d shell can be several times too narrow."]}, "run_times": {"relaxation_and_ground_state": ["r²SCAN single point, 11 runs (spin-polarised): from 6 s (4 atoms, 196 k-points, light settings) to 2.0 min (16 atoms, 128 k-points) on 4 vCPUs, summing to 6.0 min.", "r²SCAN relaxation (4 atoms, 196 k-points, spin-polarised, 5 steps): 15 s on 4 vCPUs (Intel Xeon 6975P-C).", "r²SCAN relaxation, 2 runs (spin-polarised): 9 s (8 atoms, 60 k-points, 4 steps) and 13 s (16 atoms, 36 k-points, 5 steps) on 16 vCPUs.", "r²SCAN single point, 2 runs (8 atoms, 128 k-points, spin-polarised, light settings): 16 to 18 s each on 4 vCPUs (AMD EPYC).", "r²SCAN single point with band energies (16 atoms, 128 k-points, bands at 72 k-points, spin-polarised): 95 s on 4 vCPUs (AMD EPYC).", "r²SCAN single point with band energies (16 atoms, 128 k-points, bands at 10 k-points, spin-polarised): 34 s on 16 vCPUs (Intel Xeon).", "Together these used 49 vCPU-minutes."]}}